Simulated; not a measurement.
{"formula": "Ba2HfO4", "space_group": "I4/mmm", "property": "point defect", "of": {"defect": "Hf on Ba's site"}, "method": {"name": "DD-RSH-CAM supercell at one k-point, with the atoms held where r²SCAN left them after a search in PBEsol, and corrected for its size", "program": "VASP 6.6.1, with our DFT code for the band gap and the permittivities, and pydefect 0.10.1 for the correction", "known_error": "This sort of defect wasn't checked systematically, but donors' levels deeper than 0.1 eV were 0.4 eV from measured ones on average, and anion vacancies' 0.2 eV."}, "notes": ["Charges from +2 to 0 were calculated, in a supercell of 63 atoms whose images lie 11.1 Å apart. There, at one mean-value k-point, away from Γ, VASP relaxed nine defect structures with PBEsol, and then, with r²SCAN, the best at each charge that the defect held. A relaxation stops, often at its first step in the second functional, once it is predicted to gain under 4 meV more in the first or 8 meV in the second, and that gain is counted. One that runs out of steps may have up to 50 meV left. The size correction (after Kumagai and Oba) uses a static permittivity of 19 to 34 by axis.", "The remaining notes are on the crystal's structure and ground state.", "The gap in r²SCAN is typically 20 to 30% too narrow, by our tests."], "caution": "Some of these results are doubtful; see the notes after them.", "values": {"host_band_gap_eV": 6.09, "stable_charges": null, "transition_levels": [{"charges": "+2/0", "above_valence_band_eV": null, "below_conduction_band_eV": null}]}, "structure": {"cell": {"a": 4.166, "c": 13.482}, "sites": [["Ba", "4e", 0, 0, 0.3524], ["Hf", "2a", 0, 0, 0], ["O", "4c", 0, 0.5, 0], ["O", "4e", 0, 0, 0.1561]], "relaxed_in": "r²SCAN", "starting_structure": "a calculated one from the Materials Project"}, "ground_state": {"method": "r²SCAN", "program": "our DFT code", "energy_above_hull_meV_per_atom": 0, "magnetic_order": "none"}, "notes_on_the_results": {"notes": ["VASP then ran DD-RSH-CAM on two of the defect's structures and on the perfect cell, with the atoms held. Those are the states that were stable in r²SCAN or might become so, and the hybrid hasn't tested any other charge. The valence-band top is the perfect cell's highest level, moved by r²SCAN's step from its k-point to the true top, and the gap of 6.1 eV is DD-RSH-CAM's by our DFT code. These values leave out spin–orbit coupling, which hardly changes the ground state's gap. DD-RSH-CAM's share of exact exchange falls from 100% at short range to 25% at long range, which is the inverse of the crystal's electronic permittivity, and is half way between at 0.3 Å. Where a band edge is made of d levels whose shell isn't full, DD-RSH-CAM's gap can be far too wide: by 1 to 3 eV in the monoxides from MnO to NiO (Liu et al., 2020, J. Phys.: Condens. Matter 32, 015502). In our tests it is 0.7 eV too wide in TiO₂, whose shell is empty, and in LiCoO₂, whose cobalt has no moment, it is 6.5 eV where HSE06 gives 4.2.", "As the Fermi level rises through the gap, the defect's charge seems to go from +2 to 0. (+2/0) isn't settled: at a charge of +1, the search for a trapped electron found only one that has at most a quarter of its orbital on any one atom, and whose depth this method can't give. Whatever that state's energy, the charges +2 and 0 cross 5.15 eV above the valence-band top and 0.94 eV below the conduction-band bottom. The charge of 0 may not be stable at all, since the state at a charge of +1 may lie lower. No negative state was found to be stable in the gap.", "Counting from the valence-band top, the study from r²SCAN's energies, in HSE06's gap of 4.9 eV, has (+2/0) unsettled at 4.38 eV. Not all of that study's levels are settled.", "At a charge of +2, it has 5 O at 1.97 to 2.15 Å, where Ba had 9 O at 2.65 to 2.95 Å (of which 4 O are now 3.38 Å away), and lies 0.3 Å off the site, and 4 O atoms have moved 0.8 Å towards the defect's site. At a charge of 0, it has 4 O at 2.03 to 2.33 Å, where Ba had 9 O at 2.65 to 2.95 Å (of which 5 O are now 3.50 to 4.02 Å away), and lies 1.1 Å off the site.", "At a charge of +2, DD-RSH-CAM leaves a force of 0.7 eV/Å, net of any in the perfect cell, on an atom, so that state might gain up to some tenths of an eV by relaxing.", "Where Hf has a partly filled d or f shell, its levels are less sure, since its structures and spins are r²SCAN's, and a hybrid too can misplace such a shell. No run was made at a negative charge, since the search stops where PBEsol shows no level of the defect's own for more electrons, so such a state isn't ruled out.", "Places off the site weren't searched at a charge of +2, and so small an ion may lie lower at one. Only the nearest neighbours are listed, so longer bonds may be left out."]}, "run_times": {"this_property": ["Our DFT code, r²SCAN DFPT permittivity and Born charges with their ground state (7 atoms, 72 k-points, further k-points of its own for the field's response): 18 s on 4 vCPUs (AMD EPYC).", "Our DFT code, RPA@r²SCAN dielectric matrix at one q-point with its ground state (7 atoms, 9 k-points, 1,050 empty bands, 150 eV screening cutoff): 12 s on 16 vCPUs (AMD EPYC).", "Our DFT code, DD-RSH-CAM single point (7 atoms, 75 k-points): 19 s on 16 vCPUs (AMD EPYC).", "Our DFT code, DD-RSH-CAM's screened stand-in single point with band energies (7 atoms, 75 k-points, bands at 6 k-points): 48 s on 16 vCPUs (AMD EPYC).", "Our DFT code, r²SCAN single point (7 atoms, 72 k-points): 5 s on 4 vCPUs (AMD EPYC).", "Our DFT code, HSE06 single point with band energies (7 atoms, 75 k-points, bands at 6 k-points): 46 s on 16 vCPUs (AMD EPYC).", "Our DFT code, r²SCAN single point with band energies (7 atoms, 147 k-points, bands at 4 k-points): 6 s on 4 vCPUs (AMD EPYC).", "Our DFT code, r²SCAN DFPT Γ-point phonons, permittivity and Born charges with their ground state (7 atoms, 72 k-points, further k-points of its own for the field's response): 35 s on 4 vCPUs (AMD EPYC).", "pydefect, finite-size charge corrections, 15 runs: 2 to 3 s each on 4 vCPUs, summing to 36 s.", "Its runs, timed or not, include those on the perfect crystal, and the semilocal search for the defect's structures."]}}